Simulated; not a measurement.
{"formula": "RaFeF6", "space_group": "C2/m", "property": "electric field gradients and quadrupole couplings", "method": {"name": "r²SCAN+U (U = 2.5 eV on Fe)", "program": "dft", "known_error": "In our tests on 74 crystals, none a known magnet or with a U, 83 quadrupole couplings lay typically 10% from the measured ones, but small ones can be far off, and in four salts with nearly degenerate d orbitals Fe's Mössbauer splittings were mostly 1.6 to 3 times too large."}, "notes": ["The gradients are for atoms at rest. Vzz is the tensor's principal value of largest size. A site's number counts its element's sites in the structure's order.", "We haven't compared a gradient at Ra with measurement, so the known error doesn't cover it.", "The gradients are those of the magnetic state, whose order, uneven filling of the orbitals or slight distortion can give a site a gradient or an asymmetry that the structure's symmetry forbids. Where it makes a site's atoms differ, the largest is given.", "The values leave out spin–orbit coupling.", "The remaining notes are on the crystal's structure and ground state.", "Nearly all the compounds of Ra from which the hull is built are copies of like elements' compounds, so a missing competing phase is likelier than usual.", "In our tests on five chlorides and bromides, the gap in r²SCAN with a U was up to 1.5 eV too narrow. We have tested no fluoride, whose gap may be several eV too narrow.", "r²SCAN+U can choose the wrong magnetic order, or give one to a crystal that really has none.", "With a U, an order of the d orbitals can distort a crystal far more than it really does."], "caution": "The crystal's structure or ground state is in some doubt; see the notes after the results.", "values": {"sites": {"Ra": {"Vzz_1e21_V_per_m2": -14.2, "asymmetry": 0.69}, "Fe": {"Vzz_1e21_V_per_m2": 8.24, "asymmetry": 0.06}, "F1": {"Vzz_1e21_V_per_m2": 17.9, "asymmetry": 0.16, "Vzz_axis": "towards a neighbouring Fe"}, "F2": {"Vzz_1e21_V_per_m2": 10.8, "asymmetry": 0.26, "Vzz_axis": "towards a neighbouring Fe"}}}, "structure": {"cell": {"a": 6.338, "b": 7.364, "c": 5.201, "beta": 102.37}, "sites": [["Ra", "2a", 0, 0, 0], ["Fe", "2d", 0, 0.5, 0.5], ["F", "4i", 0.2387, 0, 0.5665], ["F", "8j", 0.096, 0.3243, 0.7619]], "relaxed_in": "r²SCAN+U (U = 2.5 eV on Fe)", "starting_structure": "a guess, made by putting other elements into another crystal's structure, with its cell estimated from like compounds, by learned potentials and a fit to DFT's volumes"}, "ground_state": {"method": "r²SCAN+U", "program": "dft", "energy_above_hull_meV_per_atom": 0, "magnetic_order": "ferromagnetic", "kind_of_order_is_decided_in_this_method": false}, "notes_on_the_results": {"notes": ["By Löwdin's projections, F1's p orbital along the axis of Vzz holds 1.66 electrons, and the two across it 1.92 each on average; F2's p orbital along the axis of Vzz holds 1.77 electrons, and the two across it 1.92 each on average. These counts move charge from anions to cations, so they compare only between sites with like neighbours, and to about 0.03 electron. In our tests such counts followed large changes of a gradient, but not always those of about 10%.", "The remaining notes are on the crystal's structure and ground state.", "The crystal's relaxation began in space group R-3m with 8 atoms in the primitive cell, and didn't keep that symmetry.", "The magnetic order is undecided, since the lowest states are too close to rank with confidence.", "The electrons with a U may settle in several states, and this is the lowest that a search found in this cell."]}, "run_times": {"this_property": ["r²SCAN+U single point with electric field gradients (8 atoms, 360 k-points, spin-polarised): 23 s on 16 vCPUs (Intel Xeon).", "r²SCAN+U single point (8 atoms, 360 k-points, spin-polarised): 24 s on 16 vCPUs (Intel Xeon).", "Together these used 13 vCPU-minutes."]}}